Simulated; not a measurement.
{"formula": "Ca2Cu", "space_group": "Pnma", "property": "orbital make-up of the electronic states", "method": {"name": "r²SCAN, with Löwdin's projections of the states", "program": "our DFT code", "known_error": "In our tests on 61 crystals, our DFT code and VASP agreed within 0.05 eV on a centre and 1 point on a share nine times in ten, but another choice of orbitals often changes a share by 10 to 60% of itself, and typically moves a centre by 0.1 eV, or by 0.3 for an early metal's d and 0.7 for a metal's p."}, "notes": ["Our DFT code projects the states on free atoms' orbitals, made orthogonal by Löwdin's method, and our own script averages over energy, so counts and shares are approximate.", "A shell's centre is the mean energy of the middle 80% of its filled states, over all its element's atoms, and its marks are the means around their 10% and 90% points. Its count includes its share of the bonds, so a formally empty shell has one too.", "Energies are from the Fermi level, and states are counted down to −12 eV. A shell may have gaps between its marks, so its centre is a mean and needn't be a level. Weight in a distant band can pull a mark far out, and the centre too.", "Densities of states are of both spins, and are converged to about 5%, except beside narrow peaks and in dips. Those at the Fermi level are averaged over about 0.1 eV, so beside a steep edge they take in its tail.", "The empty d shell of Ca is projected on for the shares, and not for the counts.", "The d shell of Ca is wide enough to take in part of the neighbours' states, so its weight at the Fermi level can be too high.", "The remaining notes are on the crystal's structure and ground state.", "A crystal with this formula and space group has been made, but this one began from another, predicted structure, and needn't have the same arrangement of atoms."], "caution": "Some of these results are doubtful; see the notes after them.", "values": {"filled_shells": {"Cu 3d": {"electrons_per_atom": 9.9, "centre_eV": -2.82, "lower_mark_eV": -2.9, "upper_mark_eV": -2.7}}, "states_at_the_fermi_level_per_eV_per_atom": 0.71, "mean_states_per_eV_per_atom_in_ranges_from_the_fermi_level": {"−1.5 to 0 eV": 0.52, "−0.3 to 0 eV": 0.68, "0 to 0.3 eV": 0.74, "0 to 1.5 eV": 0.93}, "shares_at_the_fermi_level_percent": {"Ca 3d": 58, "Cu 3d": 2, "the rest": 40}, "states_at_the_fermi_level_per_eV_per_atom_of_its_element": {"Ca 3d": 0.61, "Cu 3d": 0.048}}, "structure": {"cell": {"a": 7.92, "b": 4.539, "c": 9.414}, "sites": [["Ca", "4c", 0.0218, 0.25, 0.1691], ["Ca", "4c", 0.1491, 0.25, 0.568], ["Cu", "4c", 0.2604, 0.25, 0.876]], "relaxed_in": "r²SCAN", "starting_structure": "a calculated one from the Alexandria database"}, "ground_state": {"method": "r²SCAN", "program": "our DFT code", "energy_above_hull_meV_per_atom": 70, "magnetic_order": "none"}, "notes_on_the_results": {"notes": ["Within 1.5 eV of the Fermi level the density of states, per eV and atom and averaged over about 0.1 eV, is highest (1.58) at the upper end of that range. Within 1.5 eV of the Fermi level it is lowest (0.39) at −0.65 eV.", "The rest of the states lies in shells that aren't named, such as most elements' outer s, or in no orbital, as between the atoms. At the Fermi level it is so large that the named shells are a poor description. Most metals' empty p shells aren't projected on, so their neighbours' counts and shares take in part of that weight.", "The remaining notes are on the crystal's structure and ground state.", "The crystal lies 70 meV per atom above another structure of this formula, one from the Materials Project in space group Pnma too but with its atoms arranged differently."]}, "run_times": {"this_property": ["Our DFT code, r²SCAN single point with density of states, 2 runs (12 atoms, 160 k-points, 945-point k-mesh for the density of states): 73 to 75 s each on 16 vCPUs (Intel Xeon).", "Of these, the runs added for the analysis of the shells (methods run: r²SCAN) used 19 vCPU-minutes.", "Of these, the runs added for the analysis of the Fermi level (methods run: r²SCAN) used 20 vCPU-minutes.", "A calculation may also rest on runs that weren't added for it."]}}